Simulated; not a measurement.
{"formula": "Na2SeO4", "space_group": "Fddd", "property": "band gap under pressure", "method": {"name": "r²SCAN, from cells of slightly less and more volume with the shape and atoms relaxed, at 0 K", "program": "dft", "known_error": "In our tests of r²SCAN on nine mostly stiff crystals without moments, the gap's dE/d ln V was on average 1.0 eV from the measured one and its dE/dP 7 meV per GPa, though a soft crystal's error per GPa can be many times that."}, "notes": ["The remaining notes are on the crystal's structure and ground state.", "The gap in r²SCAN is typically 20 to 30% too narrow, by our tests."], "caution": "The crystal's structure or ground state is in some doubt; see the notes after the results.", "values": {"gap_slope_with_pressure_meV_per_GPa": 44.3, "gap_slope_with_log_volume_eV": -1.88, "least_direct_gap_slope_with_log_volume_eV": -2.34, "hydrostatic_bulk_modulus_GPa": 42.5}, "structure": {"origin_choice": 2, "cell": {"a": 6.091, "b": 10.09, "c": 12.549}, "sites": [["Na", "16f", 0.125, 0.4403, 0.125], ["Se", "8a", 0.125, 0.125, 0.125], ["O", "32h", 0.03, 0.2763, 0.4477]], "relaxed_in": "r²SCAN", "starting_structure": "a measured one from the Crystallography Open Database"}, "ground_state": {"method": "r²SCAN", "program": "dft", "energy_above_hull_meV_per_atom": 0, "band_gap_eV": 4.38, "magnetic_order": "none"}, "notes_on_the_results": {"notes": ["With 2% less and more volume (steps of 0.02 in ln V), and the shape and atoms relaxed, the pressure changes by +0.89 and −0.81 GPa, which is a bulk modulus of 42.5 GPa. Each 1% of volume changes a by 0.31%, b by 0.45% and c by 0.25%.", "The r²SCAN gap changes by +37 meV when squeezed and by −38 meV when stretched, so dE/d ln V is −1.88 eV and dE/dP is 44.3 meV per GPa.", "The least direct gap changes by +47 meV when squeezed and by −47 meV when stretched, so its dE/d ln V is −2.34 eV and its dE/dP is 55.2 meV per GPa.", "The remaining notes are on the crystal's structure and ground state.", "Learned potentials relaxed some other structures of this formula and put them higher, and DFT didn't calculate them, so one may still be lower."]}, "run_times": {"this_property": ["r²SCAN relaxation in a fixed cell, 6 runs (14 atoms, 180 k-points): from 8 s (1 step) to 13 s (4 steps) on 16 vCPUs (AMD EPYC), summing to 66 s.", "r²SCAN single point with band energies, 3 runs (14 atoms, 48 k-points, bands at 52 k-points): 15 to 17 s each on 4 vCPUs (AMD EPYC), summing to 48 s.", "Together these used 21 vCPU-minutes."]}}